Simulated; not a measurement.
{"formula": "LaYCuSi3", "space_group": "Fmmm", "property": "surface energy and work function", "of": {"face": "(1 1 1)", "termination": "CuSi, with LaY at 0.49 Å beneath it as cut"}, "method": {"name": "r²SCAN on a slab", "program": "dft", "known_error": "In our r²SCAN tests, work functions were 0.2 eV too low on average and up to 0.7 (37 faces of 16 crystals), and five elements' mean surface energies within 21% of measurement; compounds' are untested."}, "notes": ["The surface stress is rough: in our test on one face of a metal, it went from 0.8 to 1.9 N/m with the mesh and the thickness.", "The cut breaks 9.0 La–Si (3.19 Å), 9.0 Y–Si (3.13 to 3.14 Å), 4.5 Cu–Si (2.28 Å), 4.5 La–Cu (3.20 Å), 4.5 Y–Cu (3.16 Å) and 2.2 La–La (4.04 Å) bonds per nm², for the two new faces together.", "The slab is bare and stoichiometric. A learned potential (PET-OMat) chose its cut and starting positions, from which r²SCAN relaxed it. A reconstruction may have been missed, and no other thickness was tried."], "values": {"surface_energy_J_per_m2": 1.27, "work_function_eV": 3.58, "tensile_surface_stress_averaged_over_directions_N_per_m": 0.7, "outer_atoms_move_out_from_slab_middle_A": {"Cu": -0.31, "Si": -0.02}}, "structure": {"cell": {"a": 8.07, "b": 8.578, "c": 13.932}, "sites": [["La", "8h", 0, 0.2442, 0], ["Y", "8f", 0.25, 0.25, 0.25], ["Cu", "8i", 0, 0, 0.3324], ["Si", "8i", 0, 0, 0.1711], ["Si", "16n", 0.2451, 0, 0.4136]], "relaxed_in": "r²SCAN", "starting_structure": "a calculated one from the Open Quantum Materials Database", "slab": {"atoms": 24, "thickness_A": 10.8, "surface_cell": {"a": 5.89, "b": 8.05, "gamma": 110.1}}}, "ground_state": {"method": "r²SCAN", "program": "dft", "energy_above_hull_meV_per_atom": 8, "magnetic_order": "none"}, "notes_on_the_results": {"notes": ["Another cut of this face gives 1.16 J/m²."]}, "run_times": {"this_property": ["The learned potential PET-OMat, first guess at the structure, which DFT may not use (12 atoms): 11 s on 4 vCPUs (AMD EPYC).", "The learned potential PET-OMat, screening and relaxations of candidate slabs, 3 runs (at most 112 atoms): from 28 s (1 face) to 2.1 min (13 faces) on 16 vCPUs (Intel Xeon), summing to 3.1 min.", "r²SCAN relaxation in a fixed cell, 5 runs (cell with vacuum): from 33 s to 96 s (both of those: 36 atoms, 25 k-points, 5 steps) on 16 vCPUs (Intel Xeon), summing to 5.2 min.", "r²SCAN single point, 8 runs: from 20 s (12 atoms, 784 k-points) to 80 s (36 atoms, 49 k-points, cell with vacuum) on 16 vCPUs (Intel Xeon), summing to 7.3 min.", "Together these used 4.2 vCPU-hours.", "These runs were for 5 cuts of its faces together."]}}